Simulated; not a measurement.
{"formula": "Ag2ScInS4", "space_group": "I-4", "property": "refractive index and optical absorption", "method": {"name": "r²SCAN by independent particles, moved to HSE06's gap, without excitons, local fields, phonons or spin–orbit coupling", "program": "dft", "known_error": "In our tests on 54 crystals with direct gaps over 1.2 eV, it missed the refractive index measured below the gap by 3% on average, while Abbe numbers were about a quarter too high, and absorption near the edge was often only half the measured."}, "notes": ["The onsets share the error of HSE06's gap. In our tests on 80 compounds of Cu or Ag, HSE06 missed the measured gap by 0.35 eV on average, and was usually too narrow.", "The remaining notes are on the crystal's structure and ground state.", "r²SCAN puts Cu's and Ag's filled d levels too high, so such a compound's gap is typically 0.6 to 1.1 eV too narrow, and can close."], "structure": {"cell": {"a": 5.837, "c": 11.459}, "sites": [["Ag", "2a", 0, 0, 0], ["Ag", "2c", 0, 0.5, 0.25], ["Sc", "2b", 0, 0, 0.5], ["In", "2d", 0, 0.5, 0.75], ["S", "8g", 0.2352, 0.2489, 0.6241]], "relaxed_in": "r²SCAN", "starting_structure": "a calculated one from the Alexandria database"}, "values": {"refractive_index_at_long_wavelengths": 2.39, "electronic_permittivity": 5.73, "refractive_index_at_589_nm": 2.57, "refractive_index_at_589_nm_by_polarisation": {"across c": 2.57, "along c": 2.58}, "birefringence_at_long_wavelengths": 0.009, "birefringence_at_589_nm": 0.004, "abbe_number": null, "onset_of_direct_absorption_at_1_per_μm_eV": 2.74, "onset_above_band_gap_eV": 0.13, "onset_of_direct_absorption_at_10_per_μm_eV": 3.25, "direct_absorption_at_589_nm_per_μm": 0, "efficiency_of_an_ideal_solar_cell_0.5_μm_thick_by_direct_absorption_percent": 7.5}, "ground_state": {"method": "r²SCAN", "program": "dft", "energy_above_hull_meV_per_atom": 75, "magnetic_order": "none"}, "notes_on_the_results": {"notes": ["Every transition is moved up by 0.68 eV, which makes the least direct gap 2.69 eV, as in HSE06. The band gap in HSE06 is 2.61 eV, and without phonons nothing is absorbed between the two.", "The transition across r²SCAN's least direct gap, at Γ, is allowed: its Kane energy 2|p|²/m is 1.10 eV, as a mean over polarisations (0.00 across c and 3.3 along c).", "Some polarisation reaches 1 per μm at 2.69 eV, and at 2.92 eV all of them do, a spread of 0.23 eV. By axis, it is first reached at 2.92 eV across c and 2.69 eV along c.", "Up to 10 eV, the mean ε₂, smoothed by 0.1 eV, has peaks of 8.7 at 4.4 eV and 5.7 at 7.4 eV.", "The mean index rises by 0.1829 from 656 to 486 nm, for an Abbe number of 8.6, which doesn't count, since the crystal absorbs at or near those wavelengths.", "Sunlight (AM1.5G) offers 4.9 mA/cm² above the band gap of 2.61 eV, of which a film 500 nm thick on a mirror, with no reflection at its front, absorbs 3.6 by direct transitions. With only the radiative loss of a perfect absorber with that gap, a film's efficiency would be 7.5%."]}, "run_times": {"this_property": ["HSE06 single point with band energies (8 atoms, 4×4×4 k-mesh, bands at 1 k-point): 15 s on 16 vCPUs (AMD EPYC).", "r²SCAN single point with independent-particle optics (8 atoms, 5×5×5 k-mesh, 85 bands, k·p interpolation between the k-points): 33 s on 4 vCPUs (AMD EPYC).", "r²SCAN single point with independent-particle optics (8 atoms, 5×5×5 k-mesh, 1 k-point for the optics, 20 empty bands): 17 s on 4 vCPUs (AMD EPYC).", "Together these used 7.3 vCPU-minutes."]}}